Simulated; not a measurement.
{"film": "amorphous In–Y oxide (In:Y = 5:1)", "atoms_in_a_cell": {"In": 50, "Y": 10, "O": 90}, "method": "Plane-wave PAW calculations in our DFT code, on periodic amorphous cells of 52 to 72 metal atoms, which a learned potential quenched and r²SCAN relaxed. The other methods are single points there, and the nuclei are at rest. DD-PBE0 has 1/ε∞ of exact exchange, and HISS is a double range-separated hybrid. DD-RSH-CAM has Thomas and Fermi's range here, counting any filled outer d shells, which isn't fitted to ε(q) as the published method's is. In the gaps that share is 0.248 and that range 1.25 Å⁻¹, while for ε∞ DD-PBE0's share is 1.11 over r²SCAN's ε∞ of the cell. The structures are from the one k-point (¼, ¼, ¼), and the levels and masses from a 2×2×2 mesh that includes Γ. Permittivities are by perturbation theory, with the field on a shifted 2×2×2 mesh in r²SCAN, and at that one k-point in DD-PBE0, which lowered a hybrid's ε∞ by 1% in a cell of InGaZnO₄. The middle of the smooth cutoff is at 540 eV, or 510 in the hybrids and 570 in TASK, and the ageing's trials were at 330.", "film's_making": "The film is modelled by 6 cubic and periodic cells of 150 atoms, with no surface and no hydrogen of their own. They're fully oxidised (In at +3, Y at +3), so no cation dopes them, and they have no carriers. A learned potential cooled each from a melt, at 30 K/ps from 1,900 to 700 K, at no pressure. Its cations began mixed at random, and cells so small can't show whether they would separate. 2 more of this film's cells were dropped for beginning to crystallise. r²SCAN relaxed the cells to zero pressure, though a cube keeps a shear stress, mostly of 1 to 2 GPa, and aged them: it put a vacancy (neutral, and +2) or a proton at each O, or a hydride beside each metal atom, relaxed, undid that and relaxed again, and kept forms that were over 0.04 eV lower with no O–O or metal–metal bond. A wider search can still find lower ones. A sputtered or ALD film isn't made so, and its structure may differ.", "definitions": "The gap is from the highest filled level to the lowest empty one. The former is a localised tail state, so it isn't a Tauc gap. An edge's zero is the electrostatic potential within 0.5 Å of the O nuclei, less the free atom's, as a mean. It depends on the PAW datasets, so only changes between films in one method mean anything. Those aren't band offsets, since the zero moves with O's neighbours, as a core level does. The mass is the mean of three at the conduction band's minimum, with no carriers. The ions' part is harmonic and at fixed strain, and one soft mode can raise it greatly, so a film's is its cells' median. A metal atom is bonded to each O within 2.65 Å for In and 2.95 Å for Y. The number of atoms that a state is spread over is the inverse of the sum of their shares' squares. Bragg strength is the mean of the three largest |⟨exp(ik·r)⟩|², and crystal-like atoms are counted by Steinhardt's q₆, each for the more ordered of the cations and the anions. A cell that passed 0.35 or 25% was dropped.", "known_errors": "The following tests are of the same methods in amorphous In–Ga–Zn oxides, and not in this film. In one cell of InGaZnO₄, Γ alone gave gaps within 0.05 eV (1.1%) of this mesh's in r²SCAN, TASK, HSE06, PBE0, DD-RSH-CAM and G₀W₀, and finer meshes raised r²SCAN's ε∞ by 0.4%. G₀W₀'s gap there, at Γ, was 21% wider from HSE06 than from r²SCAN. Before any ageing, eight cells of InGaZnO₄ that were three times as large had mean gaps at Γ 11 ± 4% narrower in r²SCAN and 7 ± 2% in HSE06 than eight of 168 atoms (with standard errors). So the gap isn't converged in size, probably since a larger cell holds a deeper tail state. In r²SCAN those cells were 1.3 ± 0.8% denser, and their mean bonds 0.1 to 0.2% longer. For ten cells drawn at random across the films, r²SCAN in VASP (at 600 eV, with its own PAW datasets) gave gaps at Γ 1.2 to 2.7% narrower than our DFT code's, and pressures of 0.8 to 1.1 GPa, which our DFT code's stiffnesses turn into 0.8 to 1.2% more volume. With harder datasets, at 750 eV and Γ alone, one of them had −0.6 GPa.", "lab_check": "Measured amorphous oxides with Sn, Si or Mg were compared with the nearest of our films, or with a mean of two. Films with W, Al, Hf or any other added cation weren't checked, nor were any masses, edges or permittivities. Four densities, of In–Si and In–Sn oxides, were 7.2% off in r²SCAN (root mean square), and their changes by 60% of the measured ones, which misses our bars of 5 and 50%. In–Si's three were 5 to 9% too high and In–Sn's 4% too low, but they were measured in different ways. With no bar set, ours were 16 and 21% denser than an ALD Sn–Zn oxide and SnO₂ from solution. The peaks of nine In–O, Sn–O and Zn–O bond lengths were 0.8% off (root mean square), within our bar of 2%. Against six measured gaps of oxides with Sn or Mg, HSE06's were 17 to 45% too narrow (31% on average), which misses our bar of 15%, r²SCAN's 63% and TASK's 36%, while DD-RSH-CAM's were on average 18% too wide. HISS's and DD-PBE0's were 12 and 15% off, either way (root mean squares). No method gave the changes from film to film better than guessing none, though the papers' ways of reading a gap differ by about as much as their films do. A measured gap is an extrapolated onset, which leaves out the tail states that set these.", "cell": 1, "structure_in_r²SCAN": {"cube's_side_Å": 12.629, "positions_Å": ["In 0.161 10.272 0.672", "In 0.382 4.285 10.440", "In 7.623 3.657 1.665", "In 3.036 11.443 7.469", "In 2.330 10.136 10.422", "In 9.809 4.361 4.865", "In 3.614 5.735 1.307", "In 4.605 2.849 12.436", "In 3.909 2.952 2.979", "In 9.101 6.970 2.855", "In 8.063 11.069 10.877", "In 10.023 8.855 12.542", "In 8.773 6.509 6.806", "In 11.793 7.454 5.602", "In 6.132 9.656 7.728", "In 7.372 8.613 4.864", "In 6.483 4.710 10.744", "In 4.149 2.432 6.108", "In 1.536 0.960 11.291", "In 12.570 0.557 2.050", "In 6.952 6.842 0.526", "In 0.946 7.408 11.773", "In 11.488 11.000 10.423", "In 11.338 7.561 8.929", "In 1.914 0.384 5.000", "In 10.811 0.866 5.046", "In 3.808 8.858 1.472", "In 7.959 7.480 9.850", "In 9.548 0.483 7.960", "In 12.586 10.675 7.144", "In 2.309 6.214 4.068", "In 9.200 0.244 1.387", "In 4.993 6.096 7.653", "In 4.155 8.450 5.371", "In 2.351 7.859 8.028", "In 6.854 10.001 1.490", "In 0.360 3.000 4.419", "In 6.171 0.241 7.960", "In 1.075 4.087 0.774", "In 6.176 0.758 2.089", "In 7.555 1.678 10.652", "In 10.890 3.511 1.910", "In 4.462 12.340 10.566", "In 3.583 2.999 9.059", "In 8.033 11.729 5.068", "In 12.191 6.708 2.319", "In 7.041 3.468 7.606", "In 7.283 2.055 4.704", "In 4.558 11.487 4.328", "In 10.683 10.168 3.869", "Y 10.318 4.056 8.397", "Y 3.755 6.286 10.804", "Y 1.469 5.015 7.117", "Y 10.184 5.623 11.856", "Y 1.465 9.733 3.788", "Y 3.190 11.936 1.213", "Y 6.261 5.357 4.314", "Y 10.924 1.809 11.294", "Y 0.370 1.723 8.107", "Y 9.325 9.945 7.649", "O 7.821 3.703 9.534", "O 7.963 3.866 3.969", "O 1.534 5.767 2.083", "O 5.810 10.087 5.420", "O 6.202 1.787 6.546", "O 7.828 1.297 8.642", "O 10.823 3.931 10.631", "O 4.832 1.337 9.204", "O 9.283 7.146 0.795", "O 8.042 1.692 2.442", "O 7.913 6.097 11.456", "O 0.336 2.786 2.287", "O 1.790 9.899 8.212", "O 12.340 0.279 10.382", "O 7.330 11.979 1.123", "O 3.176 8.203 3.421", "O 12.282 10.877 2.609", "O 1.176 12.429 6.943", "O 7.262 5.720 2.226", "O 3.119 3.637 1.074", "O 9.052 0.682 11.744", "O 7.536 9.483 9.404", "O 5.666 2.898 1.715", "O 12.177 8.105 0.653", "O 7.642 8.352 7.034", "O 9.373 6.170 8.816", "O 9.071 9.972 5.298", "O 4.377 4.039 10.674", "O 6.532 12.402 10.655", "O 0.297 2.662 12.015", "O 8.835 0.954 5.741", "O 0.053 0.645 4.093", "O 5.879 6.479 9.621", "O 9.736 12.063 3.473", "O 2.437 8.037 10.203", "O 7.570 11.417 7.206", "O 3.854 0.218 5.983", "O 10.919 1.334 1.065", "O 12.326 9.756 5.318", "O 10.785 11.897 6.762", "O 3.022 5.824 8.665", "O 1.002 4.839 5.030", "O 3.023 6.653 6.072", "O 11.540 9.767 8.717", "O 4.896 10.665 2.279", "O 4.886 11.204 8.440", "O 4.085 5.217 3.268", "O 4.177 0.848 2.451", "O 5.710 7.379 4.655", "O 10.790 1.886 8.852", "O 6.775 5.473 6.684", "O 8.942 3.667 6.730", "O 12.156 6.416 10.517", "O 1.785 5.320 11.633", "O 10.611 5.378 3.092", "O 2.505 2.349 4.465", "O 12.588 4.084 8.393", "O 10.773 2.747 3.917", "O 9.948 8.076 10.600", "O 11.843 5.152 0.699", "O 2.382 2.858 7.242", "O 1.095 12.436 0.499", "O 2.046 9.943 1.535", "O 5.237 5.655 12.534", "O 5.706 8.412 0.803", "O 10.777 8.107 3.497", "O 3.742 10.780 11.883", "O 6.672 2.960 11.987", "O 2.479 12.153 9.747", "O 10.372 8.097 7.062", "O 0.487 9.754 11.274", "O 8.080 9.658 12.371", "O 12.116 2.193 6.199", "O 0.407 7.125 7.497", "O 2.949 10.168 5.595", "O 8.344 6.600 4.746", "O 5.340 3.186 4.546", "O 3.602 1.024 12.105", "O 2.514 11.733 3.498", "O 10.830 10.782 12.463", "O 2.986 7.399 0.150", "O 0.613 7.505 4.065", "O 9.345 3.894 0.562", "O 4.896 3.912 7.651", "O 9.592 11.481 9.480", "O 4.523 8.240 7.579", "O 6.420 0.051 4.141", "O 10.766 5.618 6.216", "O 1.706 2.503 9.834", "O 7.980 8.928 2.861"], "greatest_shear_stress_from_being_held_cubic_GPa": 1.6}, "network_in_r²SCAN": {"percent_of_atoms_by_their_number_of_bonds": {"In": {"5": 44, "6": 56}, "Y": {"6": 20, "7": 70, "8": 10}, "O": {"3": 16, "4": 83, "5": 1}}, "bonds'_quartiles_Å": {"In–O": [2.111, 2.168, 2.237], "Y–O": [2.288, 2.346, 2.418]}, "percent_of_linked_polyhedra_that_share": {"a corner": 64, "an edge": 34, "a face": 2}, "radius_of_a_cell's_widest_void_to_the_nuclei_Å": 2.7, "Bragg_strength": 0.19, "percent_of_crystal-like_atoms": 2, "mean_Bader_charges_e": {"In": 1.91, "Y": 2.25, "O": -1.31}}, "edge_states_in_HSE06": {"highest_filled": {"atoms_that_it_is_spread_over": 21, "percent_on": {"In": 7, "Y": 1, "O": 93}}, "lowest_empty": {"atoms_that_it_is_spread_over": 133, "percent_on": {"In": 41, "Y": 3, "O": 56}}}, "warnings_on_these_values": ["permittivities: soft_polar_mode", "DD-PBE0's ε∞: coarse_field_mesh"], "values": {"gap, in eV": {"r²SCAN": 1.58, "TASK": 2.46, "HSE06": 2.46, "HISS": 3.31, "DD-PBE0": 3.14, "DD-RSH-CAM": 3.8}, "valence edge against a reference at the O atoms, in eV": {"r²SCAN": -10.67, "TASK": -11.22, "HSE06": -11.32, "HISS": -12.34, "DD-PBE0": -11.72, "DD-RSH-CAM": -12.43}, "conduction edge against a reference at the O atoms, in eV": {"r²SCAN": -9.09, "TASK": -8.76, "HSE06": -8.86, "HISS": -9.03, "DD-PBE0": -8.58, "DD-RSH-CAM": -8.63}, "electron's effective mass, in m₀": {"r²SCAN": 0.246, "TASK": 0.293, "HSE06": 0.26}, "optical permittivity ε∞": {"r²SCAN": 4.44, "DD-PBE0": 4.05}, "ions' part of the static permittivity": {"r²SCAN": 14.1}, "density, in g/cm³": {"r²SCAN": 6.65}, "mean In–O bond, in Å": {"r²SCAN": 2.186}, "mean Y–O bond, in Å": {"r²SCAN": 2.368}, "mean number of bonds of In": {"r²SCAN": 5.56}, "mean number of bonds of Y": {"r²SCAN": 6.9}, "mean number of bonds of O": {"r²SCAN": 3.86}}, "ageing_in_r²SCAN": {"trials": 460, "distinct_lower_forms_found,_summed_over_their_rounds": 1, "lower_forms_taken": 1, "each_cell's_fall_in_energy_eV": [0.11], "like_trials_afterwards_at_random_sites": 24, "falls_of_over_0.04_eV_in_those": []}, "note_on_the_runs": "A run of the ageing, or of its test, holds up to about 50 relaxations, of which only the longest gives the steps and atoms below. A figure in a warning there is one run's.", "run_times": ["anneals by molecular dynamics, and relaxations with a learned potential, and not DFT, 3 runs (150 atoms): 84 to 1,013 s each on one shared H100.", "r²SCAN relaxation of the atoms and the volume, in our DFT code, 2 runs (150 atoms): 39 to 59 s each on 16 vCPUs (AMD EPYC, Intel Xeon).", "rough r²SCAN relaxations that age the cell, in our DFT code, 154 runs (149 to 151 atoms): 150 to 1,167 s each on 8 vCPUs (AMD EPYC, Intel Xeon).", "r²SCAN relaxations of the ageing's lower forms, in our DFT code (150 atoms): 78 s on 16 vCPUs (Intel Xeon).", "permittivities by perturbation theory, in r²SCAN and then DD-PBE0, in our DFT code (150 atoms): 64 s on one H100.", "single points in r²SCAN, TASK, HSE06, HISS, DD-PBE0, DD-RSH-CAM, with the search for lower states, in our DFT code (150 atoms): 6,334 s on 32 vCPUs (AMD EPYC).", "effective masses by perturbation theory, in r²SCAN, TASK and HSE06, in our DFT code (150 atoms): 209 s on 32 vCPUs (Intel Xeon).", "r²SCAN relaxations that test the cell's ageing, in our DFT code (150 atoms): 1,731 s on 16 vCPUs (AMD EPYC)."]}